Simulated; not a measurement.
{"material": "amorphous SiO₂/largely crystalline HfO₂ with an oxide layer of 50% Ce and 50% Cs, at 3.6×10¹⁴ cations/cm²", "family": "thinner and thicker dipole layers between amorphous silica and largely crystalline hafnia", "design": {"dopant": "Ce", "codopant": "Cs", "share": 50, "cations": 4}, "added_cations_1e14_per_cm2": {"Ce": 1.81, "Cs": 1.81}, "method": "Learned potentials made this structure. NEP89 quenched the two films, and PET-MAD relaxed them, and then, with every mass set to 25 u, melted the middle of the stack at 5000 K, held it at 3200 K for 4.5 ps, cooled it to 1400 K in 9 ps and then to 100 K, and relaxed it. r²SCAN at 500 eV (PAW, Γ point, dipole correction) then relaxed it for up to 12 steps, towards 0.12 eV/Å. Atoms tagged 0 stayed where the potentials put them, and those tagged 2 moved as one body. The undoped stacks' and crystalline oxides' values were calculated beforehand in the DFT code, with the same PAW files. A threshold shift is the vacuum step of a blank, which is the same stack with a layer of HfO₂, less this stack's. The blank's layer has as many cations as this one. What HSE06 adds to the blank is taken from a blank with eight. No cell was tested for whether bonds still join the silica to the hafnia.", "check_against_measurements": "At this dose the method failed its check. With La, Al and Y, mean shifts from the blank were 0.165 V off, where predicting no shift gives 0.166, though the three came out in the measured order. From the stack with no layer, which wasn't the check's zero, they were 0.05 V off. The measured values were interpolated or scaled from other doses, and the other elements and quantities are unchecked at this one. No measured shift was compared for Ce. No measured shift was compared for Cs.", "limits": "There is no silicon channel, gate metal or fixed charge, and the layer was put at the interface by hand. The potentials have no explicit long-range electrostatics. PET-MAD's energies favour large dipoles more than r²SCAN's do, so it probably exaggerates differences between layers. The slab's free faces can set its gap. The melt's height is fixed by an assumed volume for each oxide, which the added thickness mostly repeats.", "note": "This is one small glass. Its step scatters from glass to glass by 0.6 to 1.2 V, depending on the layer, so only the mean of many is a prediction. A state's shares are as the DFT code divides it among the atoms, and another division would give other shares.", "zero_of_the_shifts": "The blank only adds HfO₂ to HfO₂, which should shift nothing, yet its vacuum step lies 0.21 ± 0.05 V from that of the stack with no layer, for an unknown cause. So the zero of these shifts is unsure by about that much, and those from the blank were mostly more negative than the measured ones.", "threshold_shift_of_all_cells_V": {"mean": -0.886, "standard_error": 0.075, "cells": 119, "mean_from_the_stack_with_no_layer": -0.658}, "r2SCAN": {"vacuum_step_hafnia_less_silica_eV": -0.583, "slab_gap_eV": 1.814, "highest_filled_state_shares": {"Si": 0.01, "O": 0.95, "Hf": 0.03, "Cs": 0.0, "Ce": 0.01}, "lowest_empty_state_shares": {"Si": 0.0, "O": 0.04, "Hf": 0.0, "Cs": 0.0, "Ce": 0.96}, "threshold_shift_V": -0.738, "largest_force_left_eV_per_angstrom": 0.04, "dopants": {"Ce": {"effective_coordination_number": 4.87, "oxygen_bond_angstrom": 2.224, "share_of_its_oxygens_on_Si": 0.45, "share_of_its_oxygens_on_Hf": 0.73}, "Cs": {"effective_coordination_number": 8.54, "oxygen_bond_angstrom": 3.217, "share_of_its_oxygens_on_Si": 0.84, "share_of_its_oxygens_on_Hf": 0.37}}, "Si_O_Si_bridges": 41, "oxygens_on_one_Si": 14, "O_O_bonds": 0}, "structure_from_the_learned_potentials": {"cell_angstrom": [10.5, 10.5, 28.0], "elements": "Si Si O O O O Si Si O Si Si Si O O Si O O O O O Si Si Si O Si Si O O Si Si O Si O O O O O Si Si O O O O O O O O O O O Si O Si O O O Si O O O Si O O O O O O O O Si Si O O O O O Hf Hf Hf O O O Hf O O O O O Hf O Hf O Hf O O O O Hf O O Hf O Hf Hf Hf O O Hf Hf O Hf O O O O O Hf O O O O O Hf Hf Hf O Hf O Hf O O O O O O Hf O O O O O Hf O Hf Cs Cs O Ce Ce O O O O", "tags": "111011101000100000101010100111110001000011100110010010100101111001100101112111111212122221212121122212221112112222121112212121122211112222221121111111111", "positions_angstrom": [[9.514, 2.507, 12.699], [8.163, 1.07, 9.265], [1.805, 5.649, 9.611], [2.651, 1.291, 7.297], [8.54, 1.234, 13.087], [8.121, 9.143, 12.491], [4.069, 3.423, 15.084], [8.625, 1.405, 6.188], [7.687, 6.486, 12.419], [2.862, 2.906, 7.228], [1.826, 6.92, 8.581], [10.411, 3.842, 6.138], [5.736, 8.139, 11.704], [6.499, 3.457, 7.461], [7.624, 4.631, 7.505], [4.256, 3.054, 6.306], [7.015, 5.874, 6.681], [8.949, 10.359, 5.765], [9.082, 8.298, 16.649], [7.37, 8.236, 5.64], [7.59, 10.433, 13.364], [3.783, 0.12, 7.335], [2.164, 4.083, 9.894], [3.461, 9.398, 6.304], [7.342, 7.893, 11.754], [7.291, 8.768, 8.846], [8.755, 1.414, 7.831], [4.986, 3.952, 16.357], [0.522, 1.469, 10.512], [7.659, 3.879, 10.439], [0.366, 1.763, 12.085], [2.068, 6.574, 17.627], [2.096, 7.242, 5.435], [6.136, 8.044, 7.956], [7.091, 1.838, 5.702], [3.794, 6.465, 12.105], [9.135, 4.276, 7.051], [0.604, 6.722, 5.922], [6.324, 7.329, 6.492], [3.176, 3.6, 8.686], [4.29, 4.461, 13.705], [1.685, 0.35, 10.227], [7.359, 2.346, 9.845], [7.843, 4.937, 9.069], [9.776, 2.42, 5.556], [7.72, 7.991, 10.174], [1.59, 8.355, 9.303], [1.421, 3.504, 6.721], [3.222, 7.095, 7.757], [8.919, 3.511, 11.486], [3.409, 7.758, 6.279], [8.639, 8.682, 7.887], [4.212, 8.047, 12.184], [4.869, 7.239, 5.77], [10.022, 3.336, 13.964], [10.0, 7.893, 5.657], [8.78, 8.806, 6.238], [3.296, 8.955, 11.171], [7.026, 10.352, 9.094], [6.434, 4.292, 11.388], [3.094, 5.114, 12.663], [4.624, 1.99, 14.638], [1.005, 2.913, 9.855], [5.224, 0.85, 7.11], [3.758, 9.966, 8.796], [1.732, 5.349, 13.436], [2.892, 4.099, 11.364], [0.204, 5.249, 5.301], [0.657, 6.54, 7.539], [2.569, 9.529, 9.861], [5.748, 2.313, 6.589], [9.567, 0.847, 10.075], [9.58, 5.994, 15.212], [3.064, 4.045, 18.4], [7.832, 2.697, 22.693], [7.45, 9.981, 14.929], [8.023, 6.483, 16.351], [1.878, 2.843, 17.387], [4.908, 4.503, 18.413], [3.666, 6.65, 17.99], [6.653, 6.21, 14.954], [2.582, 6.202, 22.687], [10.115, 8.071, 18.48], [10.274, 2.7, 22.636], [0.804, 1.018, 17.089], [7.834, 6.196, 22.688], [2.575, 9.701, 22.691], [10.228, 7.953, 20.679], [8.978, 7.949, 22.266], [3.832, 9.488, 18.485], [6.392, 9.697, 21.166], [0.743, 2.726, 19.094], [8.979, 0.946, 22.268], [9.016, 6.362, 18.399], [7.505, 4.444, 20.876], [1.412, 8.085, 17.292], [8.606, 1.062, 16.847], [3.726, 0.948, 22.266], [4.978, 0.947, 20.681], [7.507, 0.945, 20.88], [0.557, 4.731, 15.015], [4.978, 7.946, 20.679], [3.726, 7.95, 22.263], [3.728, 4.449, 22.268], [9.864, 1.074, 18.563], [6.298, 9.714, 19.025], [1.082, 6.227, 18.926], [1.142, 6.202, 21.16], [7.642, 9.743, 17.036], [6.034, 6.128, 19.043], [6.392, 6.196, 21.165], [7.506, 7.948, 20.878], [4.978, 4.447, 20.683], [10.229, 0.948, 20.68], [0.892, 9.789, 19.085], [10.275, 6.201, 22.633], [5.182, 7.928, 18.538], [5.812, 2.716, 18.844], [5.951, 0.625, 16.819], [2.256, 7.952, 20.872], [2.257, 0.951, 20.875], [3.249, 1.374, 17.815], [6.391, 2.694, 21.166], [6.567, 5.066, 13.37], [1.139, 9.702, 21.161], [8.652, 2.682, 18.852], [4.987, 0.807, 18.58], [10.27, 9.702, 22.635], [1.143, 2.7, 21.163], [2.581, 2.701, 22.692], [6.05, 0.229, 12.974], [8.901, 9.739, 18.696], [0.09, 3.833, 16.875], [7.211, 3.511, 14.355], [5.017, 9.697, 22.634], [8.979, 4.446, 22.263], [5.023, 2.697, 22.64], [5.024, 6.201, 22.639], [7.827, 9.697, 22.699], [2.257, 4.45, 20.876], [6.442, 8.027, 16.986], [9.609, 4.366, 18.563], [10.229, 4.446, 20.678], [2.192, 10.058, 17.455], [4.713, 1.711, 11.005], [0.605, 8.52, 14.114], [7.872, 4.557, 17.149], [7.254, 2.703, 16.327], [4.85, 10.299, 14.78], [4.01, 8.625, 13.644], [1.816, 5.75, 16.303], [2.986, 10.008, 15.647], [2.478, 3.336, 15.432]]}, "structure_after_r2SCAN": {"cell_angstrom": [10.5, 10.5, 28.0], "elements": "Si Si O O O O Si Si O Si Si Si O O Si O O O O O Si Si Si O Si Si O O Si Si O Si O O O O O Si Si O O O O O O O O O O O Si O Si O O O Si O O O Si O O O O O O O O Si Si O O O O O Hf Hf Hf O O O Hf O O O O O Hf O Hf O Hf O O O O Hf O O Hf O Hf Hf Hf O O Hf Hf O Hf O O O O O Hf O O O O O Hf Hf Hf O Hf O Hf O O O O O O Hf O O O O O Hf O Hf Cs Cs O Ce Ce O O O O", "tags": "111011101000100000101010100111110001000011100110010010100101111001100101112111111212122221212121122212221112112222121112212121122211112222221121111111111", "positions_angstrom": [[9.447, 2.617, 12.62], [8.132, 1.086, 9.261], [1.763, 5.65, 9.58], [2.651, 1.291, 7.297], [8.418, 1.378, 12.958], [8.002, 9.281, 12.422], [3.848, 3.665, 14.857], [8.625, 1.405, 6.188], [7.632, 6.581, 12.365], [2.862, 2.906, 7.228], [1.826, 6.92, 8.581], [10.411, 3.842, 6.138], [5.676, 8.208, 11.6], [6.499, 3.457, 7.461], [7.624, 4.631, 7.505], [4.256, 3.054, 6.306], [7.015, 5.874, 6.681], [8.949, 10.359, 5.765], [8.846, 8.687, 16.391], [7.37, 8.236, 5.64], [7.42, 10.611, 13.203], [3.783, 0.12, 7.335], [2.11, 4.091, 9.851], [3.461, 9.398, 6.304], [7.28, 7.985, 11.714], [7.291, 8.768, 8.846], [8.755, 1.414, 7.831], [4.766, 4.177, 16.123], [0.466, 1.508, 10.484], [7.616, 3.91, 10.403], [0.307, 1.836, 12.054], [1.817, 6.98, 17.289], [2.096, 7.242, 5.435], [6.136, 8.044, 7.956], [7.091, 1.838, 5.702], [3.664, 6.63, 11.882], [9.135, 4.276, 7.051], [0.604, 6.722, 5.922], [6.324, 7.329, 6.492], [3.176, 3.6, 8.686], [4.115, 4.745, 13.553], [1.621, 0.394, 10.162], [7.322, 2.365, 9.822], [7.843, 4.937, 9.069], [9.776, 2.42, 5.556], [7.739, 8.002, 10.16], [1.614, 8.353, 9.324], [1.421, 3.504, 6.721], [3.222, 7.095, 7.757], [8.907, 3.591, 11.383], [3.409, 7.758, 6.279], [8.639, 8.682, 7.887], [4.166, 8.168, 12.142], [4.869, 7.239, 5.77], [9.898, 3.509, 13.854], [10.0, 7.893, 5.657], [8.78, 8.806, 6.238], [3.248, 9.163, 11.219], [7.026, 10.352, 9.094], [6.371, 4.356, 11.302], [2.931, 5.322, 12.493], [4.339, 2.243, 14.314], [0.948, 2.934, 9.79], [5.224, 0.85, 7.11], [3.758, 9.966, 8.796], [1.524, 5.628, 13.155], [2.804, 4.158, 11.322], [0.204, 5.249, 5.301], [0.657, 6.54, 7.539], [2.541, 9.586, 9.848], [5.748, 2.313, 6.589], [9.524, 0.854, 10.078], [9.312, 6.35, 14.913], [2.799, 4.462, 18.112], [7.544, 3.119, 22.379], [7.186, 10.229, 14.756], [7.776, 6.876, 16.082], [1.62, 3.253, 17.105], [4.644, 4.898, 18.128], [3.409, 7.044, 17.66], [6.371, 6.471, 14.762], [2.294, 6.624, 22.373], [9.887, 8.471, 18.178], [9.986, 3.122, 22.322], [0.555, 1.442, 16.767], [7.546, 6.618, 22.374], [2.288, 10.123, 22.377], [9.94, 8.375, 20.365], [8.691, 8.371, 21.952], [3.6, 9.892, 18.042], [6.104, 10.119, 20.852], [0.458, 3.136, 18.791], [8.692, 1.368, 21.954], [8.768, 6.78, 18.136], [7.217, 4.866, 20.562], [1.178, 8.492, 16.96], [8.412, 1.357, 16.554], [3.438, 1.37, 21.952], [4.69, 1.369, 20.367], [7.219, 1.367, 20.566], [0.299, 5.104, 14.733], [4.691, 8.368, 20.365], [3.438, 8.372, 21.949], [3.44, 4.871, 21.954], [9.646, 1.438, 18.254], [6.022, 10.114, 18.72], [0.83, 6.645, 18.591], [0.854, 6.624, 20.846], [7.388, 10.099, 16.845], [5.765, 6.528, 18.736], [6.104, 6.618, 20.851], [7.218, 8.37, 20.564], [4.69, 4.869, 20.369], [9.942, 1.37, 20.366], [0.655, 10.221, 18.747], [9.987, 6.623, 22.319], [4.906, 8.313, 18.23], [5.569, 3.115, 18.567], [5.743, 1.044, 16.554], [1.968, 8.374, 20.558], [1.969, 1.373, 20.561], [2.995, 1.775, 17.478], [6.103, 3.116, 20.852], [6.365, 5.254, 13.233], [0.852, 10.124, 20.847], [8.384, 3.059, 18.436], [4.712, 1.214, 18.272], [9.982, 10.124, 22.322], [0.855, 3.122, 20.849], [2.293, 3.123, 22.378], [5.9, 0.389, 12.741], [8.653, 10.116, 18.471], [-0.154, 4.277, 16.6], [7.053, 3.74, 14.209], [4.729, 10.119, 22.32], [8.691, 4.868, 21.95], [4.735, 3.119, 22.326], [4.737, 6.623, 22.325], [7.54, 10.119, 22.385], [1.969, 4.872, 20.562], [6.19, 8.399, 16.705], [9.35, 4.79, 18.278], [9.941, 4.868, 20.364], [1.933, 10.47, 17.071], [4.632, 1.864, 10.861], [0.492, 8.821, 13.743], [7.61, 4.997, 16.939], [7.105, 3.056, 16.229], [4.648, 10.58, 14.564], [4.022, 8.664, 13.638], [1.571, 6.156, 15.961], [2.677, 10.399, 15.247], [2.256, 3.675, 15.178]]}, "run_times": ["melt and quench of 2 cells with the learned potential PET-MAD, 64 runs (153 atoms): 3,071 to 5,132 s each on 4 vCPUs (AMD EPYC, Intel Xeon).", "r²SCAN relaxation, 125 runs (153 atoms): 310 to 4,930 s each on 16 vCPUs (AMD EPYC, Intel Xeon).", "HSE06 single point, 4 runs (153 atoms): 398 to 984 s each on 16 vCPUs (AMD EPYC, Intel Xeon).", "r²SCAN relaxation, with no result as it passed its time limit: 21,604 s on 16 vCPUs (AMD EPYC)."]}